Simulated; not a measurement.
{"formula": "Sr4PdBi2Sb2", "space_group": "C2/m", "property": "band gap", "method": {"name": "HSE06, without phonons or spin–orbit coupling, but for the values that name the coupling", "program": "dft", "known_error": "In our tests HSE06 closed several narrow gaps, of up to 0.3 eV, and an optical one of 0.75 eV. A zero can also be false where the real crystal has a lower symmetry."}, "values": {"band_gap_eV": 0.0, "band_gap_with_spin_orbit_eV": 0.0}, "structure": {"cell": {"a": 12.88, "b": 9.168, "c": 4.997, "beta": 91.58}, "sites": [["Sr", "8j", 0.1281, 0.2318, 0.7411], ["Pd", "2a", 0, 0, 0], ["Bi", "4i", 0.4178, 0, 0.7553], ["Sb", "4i", 0.1861, 0, 0.2456]], "relaxed_in": "r²SCAN+rVV10", "starting_structure": "a calculated one from the Alexandria database"}, "ground_state": {"method": "r²SCAN+rVV10", "program": "dft", "energy_above_hull_meV_per_atom": 91, "band_gap_eV": 0.0, "band_gap_with_spin_orbit_eV": 0.0, "magnetic_order": "none"}, "notes_on_the_results": {"notes": ["The valence and conduction bands overlap, by at least 0.17 eV.", "When HSE06 is made self-consistent with spin–orbit coupling, any gap is still under 0.05 eV.", "The remaining notes are on the crystal's structure and ground state.", "Spin–orbit coupling takes the ground state's density of states at the Fermi level from 0.05 to 0.10 per eV per atom."]}, "run_times": {"this_property": ["HSE06 single point with band energies (9 atoms, 54 k-points, bands at 6 k-points): 23 s on 16 vCPUs (AMD EPYC).", "HSE06+SOC single point with band energies (9 atoms, 54 k-points, bands at 3 k-points): 3.2 min on 32 vCPUs (Intel Xeon).", "Together these used 1.8 vCPU-hours."]}}